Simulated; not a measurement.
{"formula": "CeHg", "space_group": "Pm-3m", "property": "electron–phonon coupling and superconductivity", "method": {"name": "An attempt at harmonic phonons and their coupling to the electrons by linear response in r²SCAN, without spin–orbit coupling", "program": "dft", "known_error": "In our tests, several metals that have been made had an imaginary phonon in PBEsol, and of the 48 that didn't, three had one in r²SCAN."}, "notes": ["The run wasn't on the structure given, but on the one to which it relaxes again in r²SCAN without moments.", "The remaining notes are on the crystal's structure and ground state.", "A real form can lie above another if it is made at high pressure or temperature. DFT can also misrank two forms, as r²SCAN puts rutile above anatase, and hcp Co above bcc.", "r²SCAN leaves the 4f electron of trivalent Ce at the Fermi level, which can make an insulator a metal. A partly filled 4f shell has several states in r²SCAN, and a calculation can end in one that is up to 0.1 eV per atom above the lowest.", "r²SCAN can give a metal moments that are too large, or that the real one lacks, and can choose the wrong order."], "caution": "The crystal's structure or ground state is in some doubt; see the notes after the results.", "values": {"electron_phonon_coupling_lambda": null, "superconducting_temperature_K": null}, "structure": {"cell": {"a": 3.855}, "sites": [["Ce", "1a", 0, 0, 0], ["Hg", "1b", 0.5, 0.5, 0.5]], "relaxed_in": "r²SCAN", "starting_structure": "a measured one from the Crystallography Open Database"}, "ground_state": {"method": "r²SCAN", "program": "dft", "energy_above_hull_meV_per_atom": 69, "magnetic_order": "antiferromagnetic", "kind_of_order_is_decided_in_this_method": false}, "notes_on_the_results": {"notes": ["No value is given. The ground state has moments, which a run in PBEsol didn't keep, and this calculation is of the crystal without them. r²SCAN treats the f electrons of Ce as ordinary band electrons, which is wrong where they are nearly localised.", "In r²SCAN it has an imaginary harmonic phonon, of 3.6i meV at q = (0.33, 0.33, 0) in the reciprocal axes of the cell that is given. The crystal may distort, or be held by its atoms' own motion, or the functional may be wrong. A mode this small can also come from too few k-points. In that phonon, Hg has 57% of the atoms' mean square displacement and Ce 43%. Of the mean square motion between Hg and its nearest neighbours (Ce), nearly all is across the bonds. The run stops at the first phonon past about 2.5i meV, so any that it hadn't reached may be more strongly imaginary.", "The remaining notes are on the crystal's structure and ground state.", "The crystal lies 69 meV per atom above another structure of this formula, one from the Materials Project in space group Pm-3m, which starts out like this one and relaxes to a lower minimum.", "The magnetic order is undecided, since the states that were compared may fill their orbitals differently.", "An earlier run with moments ended about 68 meV per atom below the ground state that is given, in a state of the electrons that the final runs didn't find again. So the crystal's energy is probably too high by about that, and the differences between its magnetic orders are in doubt.", "In its magnetic order, a distortion strains the crystal by up to 1.0%, which is averaged out in the structure that is given."]}, "run_times": {"this_property": ["r²SCAN single point (2 atoms, 256 k-points): 7 s on 4 vCPUs (Intel Xeon).", "r²SCAN relaxation, 2 runs (2 atoms): 14 s (1,458 k-points, 5 steps) and 15 s (4,000 k-points, 2 steps) on 4 vCPUs (Intel Xeon).", "r²SCAN DFPT electron–phonon coupling with its ground state, Boltzmann resistivity and Eliashberg equations, stopped early after an imaginary phonon (2 atoms, 1,458 k-points, 54-point q-mesh): 8.1 min on 16 vCPUs (AMD EPYC).", "Together these used 2.2 vCPU-hours."]}}